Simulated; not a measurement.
{"series": "Ions by the loss of Br from SbBr2X, in the gas", "what_changes": "the ligand X", "about": "These values are gathered from the members' own records, and the series may have further members that aren't given here. A pair of members is compared in the methods that have both. The methods disagree on it if two put it in opposite orders, each by more than any stated margin, and it's otherwise too close to tell if one is within that margin. Signs are counted likewise. A percentage is null where the mean size is within the margin. Agreement between methods doesn't show that they're right.", "quantities": [{"quantity": "the threshold at 0 K of dissociative attachment, with the electron on what is lost, in eV", "methods_and_checks": ["A threshold is the least energy that an electron has to bring for the parts at rest, with no barrier or resonance calculated, and a negative one means that the step gives out energy. Single points in PySCF, in a triple-zeta basis with diffuse functions (quadruple zeta for CCSD(T)), on ωB97X-D3(BJ) structures, with a shared spin–orbit shift and, unless the value is vertical, zero-point energy. A member may never have been made. Each ion has the lowest form that any start reached. Other isomers weren't searched for, and may lie lower. Thresholds of attachment aren't checked against measurements."], "members": [{"member": "e⁻ + SbHBr2 → SbHBr + Br⁻ (X = H)", "ωB97M-V": -0.61, "PBE0-D3(BJ)": -0.51, "r²SCAN-D4": -0.57, "B2GP-PLYP-D3(BJ)": -0.52, "CCSD(T)": -0.58}, {"member": "e⁻ + SbFBr2 → SbFBr + Br⁻ (X = F)", "ωB97M-V": -0.45, "PBE0-D3(BJ)": -0.35, "r²SCAN-D4": -0.37, "B2GP-PLYP-D3(BJ)": -0.36, "CCSD(T)": -0.4}, {"member": "e⁻ + SbClBr2 → SbClBr + Br⁻ (X = Cl)", "ωB97M-V": -0.57, "PBE0-D3(BJ)": -0.47, "r²SCAN-D4": -0.5, "B2GP-PLYP-D3(BJ)": -0.47, "CCSD(T)": -0.52}, {"member": "e⁻ + SbBr3 → SbBr2 + Br⁻ (X = Br)", "ωB97M-V": -0.59, "PBE0-D3(BJ)": -0.49, "r²SCAN-D4": -0.53, "B2GP-PLYP-D3(BJ)": -0.49, "CCSD(T)": -0.55}, {"member": "e⁻ + SbBr2(NH2) → SbBr(NH2) + Br⁻ (X = NH2, amido)", "ωB97M-V": -0.44, "PBE0-D3(BJ)": -0.36, "r²SCAN-D4": -0.4, "B2GP-PLYP-D3(BJ)": -0.36, "CCSD(T)": -0.4}], "agreement": {"margin": 0.05, "all methods": {"on_each_member's_sign": {"agree": 5, "disagree": 0}, "on_each_pair's_order": {"agree": 6, "disagree": 0, "too_close_to_tell": 4}}, "PBE0-D3(BJ) against ωB97M-V": {"on_each_member's_sign": {"agree": 5, "disagree": 0}, "on_each_pair's_order": {"agree": 6, "disagree": 0, "too_close_to_tell": 4}, "mean_difference": 0.096, "mean_absolute_difference_as_percent_of_the_mean_size": 18.0, "mean_absolute_difference_in_changes_between_members_as_percent_of_their_mean_size": 8.3}, "r²SCAN-D4 against ωB97M-V": {"on_each_member's_sign": {"agree": 5, "disagree": 0}, "on_each_pair's_order": {"agree": 6, "disagree": 0, "too_close_to_tell": 4}, "mean_difference": 0.058, "mean_absolute_difference_as_percent_of_the_mean_size": 10.9, "mean_absolute_difference_in_changes_between_members_as_percent_of_their_mean_size": 22.9}, "B2GP-PLYP-D3(BJ) against ωB97M-V": {"on_each_member's_sign": {"agree": 5, "disagree": 0}, "on_each_pair's_order": {"agree": 6, "disagree": 0, "too_close_to_tell": 4}, "mean_difference": 0.092, "mean_absolute_difference_as_percent_of_the_mean_size": 17.3, "mean_absolute_difference_in_changes_between_members_as_percent_of_their_mean_size": 10.4}, "CCSD(T) against ωB97M-V": {"on_each_member's_sign": {"agree": 5, "disagree": 0}, "on_each_pair's_order": {"agree": 6, "disagree": 0, "too_close_to_tell": 4}, "mean_difference": 0.042, "mean_absolute_difference_as_percent_of_the_mean_size": 7.9, "mean_absolute_difference_in_changes_between_members_as_percent_of_their_mean_size": 10.4}}}, {"quantity": "the threshold at 0 K of dissociative ionisation, in eV", "methods_and_checks": ["A threshold is the least energy that an electron has to bring for the parts at rest, with no barrier or resonance calculated, and a negative one means that the step gives out energy. Single points in PySCF, in a triple-zeta basis with diffuse functions (quadruple zeta for CCSD(T)), on ωB97X-D3(BJ) structures, with a shared spin–orbit shift and, unless the value is vertical, zero-point energy. A member may never have been made. Each ion has the lowest form that any start reached. Other isomers weren't searched for, and may lie lower. The check that follows covers only the members that are marked as within it. On 16 measured thresholds of dissociative ionisation (of halomethanes, three hydrides and three carbonyls), ωB97M-V is off by a mean of 0.25 eV (2.1%), which passes the limit of 3% that was set beforehand, as do its trends."], "members": [{"member": "e⁻ + SbHBr2 → SbHBr⁺ + Br + 2 e⁻ (X = H)", "ωB97M-V": 10.97, "PBE0-D3(BJ)": 11.11, "r²SCAN-D4": 11.17, "B2GP-PLYP-D3(BJ)": 10.99, "CCSD(T)": 10.96}, {"member": "e⁻ + SbFBr2 → SbFBr⁺ + Br + 2 e⁻ (X = F)", "ωB97M-V": 11.13, "PBE0-D3(BJ)": 11.26, "r²SCAN-D4": 11.3, "B2GP-PLYP-D3(BJ)": 11.16, "CCSD(T)": 11.14}, {"member": "e⁻ + SbClBr2 → SbClBr⁺ + Br + 2 e⁻ (X = Cl)", "ωB97M-V": 10.9, "PBE0-D3(BJ)": 11.01, "r²SCAN-D4": 11.03, "B2GP-PLYP-D3(BJ)": 10.93, "CCSD(T)": 10.91}, {"member": "e⁻ + SbBr3 → SbBr2⁺ + Br + 2 e⁻ (X = Br)", "ωB97M-V": 10.78, "PBE0-D3(BJ)": 10.87, "r²SCAN-D4": 10.89, "B2GP-PLYP-D3(BJ)": 10.79, "CCSD(T)": 10.78}, {"member": "e⁻ + SbBr2(NH2) → SbBr(NH2)⁺ + Br + 2 e⁻ (X = NH2, amido)", "ωB97M-V": 10.06, "PBE0-D3(BJ)": 10.16, "r²SCAN-D4": 10.18, "B2GP-PLYP-D3(BJ)": 10.06, "CCSD(T)": 10.07}], "agreement": {"margin": 0.05, "all methods": {"on_each_member's_sign": {"agree": 5, "disagree": 0}, "on_each_pair's_order": {"agree": 9, "disagree": 0, "too_close_to_tell": 1}}, "PBE0-D3(BJ) against ωB97M-V": {"on_each_member's_sign": {"agree": 5, "disagree": 0}, "on_each_pair's_order": {"agree": 10, "disagree": 0}, "mean_difference": 0.114, "mean_absolute_difference_as_percent_of_the_mean_size": 1.1, "mean_absolute_difference_in_changes_between_members_as_percent_of_their_mean_size": 5.6}, "r²SCAN-D4 against ωB97M-V": {"on_each_member's_sign": {"agree": 5, "disagree": 0}, "on_each_pair's_order": {"agree": 10, "disagree": 0}, "mean_difference": 0.146, "mean_absolute_difference_as_percent_of_the_mean_size": 1.4, "mean_absolute_difference_in_changes_between_members_as_percent_of_their_mean_size": 9.9}, "B2GP-PLYP-D3(BJ) against ωB97M-V": {"on_each_member's_sign": {"agree": 5, "disagree": 0}, "on_each_pair's_order": {"agree": 10, "disagree": 0}, "mean_difference": 0.018, "mean_absolute_difference_as_percent_of_the_mean_size": 0.2, "mean_absolute_difference_in_changes_between_members_as_percent_of_their_mean_size": 3.4}, "CCSD(T) against ωB97M-V": {"on_each_member's_sign": {"agree": 5, "disagree": 0}, "on_each_pair's_order": {"agree": 9, "disagree": 0, "too_close_to_tell": 1}, "mean_difference": 0.004, "mean_absolute_difference_as_percent_of_the_mean_size": 0.1, "mean_absolute_difference_in_changes_between_members_as_percent_of_their_mean_size": 2.1}}}, {"quantity": "the threshold at 0 K of dissociative attachment, with the electron on what remains, in eV", "methods_and_checks": ["A threshold is the least energy that an electron has to bring for the parts at rest, with no barrier or resonance calculated, and a negative one means that the step gives out energy. Single points in PySCF, in a triple-zeta basis with diffuse functions (quadruple zeta for CCSD(T)), on ωB97X-D3(BJ) structures, with a shared spin–orbit shift and, unless the value is vertical, zero-point energy. A member may never have been made. Each ion has the lowest form that any start reached. Other isomers weren't searched for, and may lie lower. Thresholds of attachment aren't checked against measurements."], "members": [{"member": "e⁻ + SbHBr2 → SbHBr⁻ + Br (X = H)", "ωB97M-V": 0.92, "PBE0-D3(BJ)": 1.11, "r²SCAN-D4": 1.16, "B2GP-PLYP-D3(BJ)": 1.08, "CCSD(T)": 0.96}, {"member": "e⁻ + SbFBr2 → SbFBr⁻ + Br (X = F)", "note": "The methods disagree on the spin of SbFBr⁻: the triplet is lower in PBE0-D3(BJ) and r²SCAN-D4, by up to 0.08 eV. The relaxed SbFBr⁻ is taken as the singlet in every method.", "ωB97M-V": 1.06, "PBE0-D3(BJ)": 1.28, "r²SCAN-D4": 1.39, "B2GP-PLYP-D3(BJ)": 1.22, "CCSD(T)": 1.13}, {"member": "e⁻ + SbClBr2 → SbClBr⁻ + Br (X = Cl)", "note": "The methods disagree on the spin of SbClBr⁻: the singlet is lower in ωB97M-V, by up to 0.05 eV. The relaxed SbClBr⁻ is taken as the triplet in every method.", "ωB97M-V": 0.78, "PBE0-D3(BJ)": 0.89, "r²SCAN-D4": 0.91, "B2GP-PLYP-D3(BJ)": 0.88, "CCSD(T)": 0.83}, {"member": "e⁻ + SbBr3 → SbBr2⁻ + Br (X = Br)", "note": "The methods disagree on the spin of SbBr2⁻: the singlet is lower in ωB97M-V, by up to 0.03 eV. The relaxed SbBr2⁻ is taken as the triplet in every method.", "ωB97M-V": 0.68, "PBE0-D3(BJ)": 0.8, "r²SCAN-D4": 0.8, "B2GP-PLYP-D3(BJ)": 0.79, "CCSD(T)": 0.72}, {"member": "e⁻ + SbBr2(NH2) → SbBr(NH2)⁻ + Br (X = NH2, amido)", "ωB97M-V": 1.22, "PBE0-D3(BJ)": 1.43, "r²SCAN-D4": 1.5, "B2GP-PLYP-D3(BJ)": 1.37, "CCSD(T)": 1.27}], "agreement": {"margin": 0.05, "all methods": {"on_each_member's_sign": {"agree": 5, "disagree": 0}, "on_each_pair's_order": {"agree": 10, "disagree": 0}}, "PBE0-D3(BJ) against ωB97M-V": {"on_each_member's_sign": {"agree": 5, "disagree": 0}, "on_each_pair's_order": {"agree": 10, "disagree": 0}, "mean_difference": 0.17, "mean_absolute_difference_as_percent_of_the_mean_size": 18.2, "mean_absolute_difference_in_changes_between_members_as_percent_of_their_mean_size": 22.8}, "r²SCAN-D4 against ωB97M-V": {"on_each_member's_sign": {"agree": 5, "disagree": 0}, "on_each_pair's_order": {"agree": 10, "disagree": 0}, "mean_difference": 0.22, "mean_absolute_difference_as_percent_of_the_mean_size": 23.6, "mean_absolute_difference_in_changes_between_members_as_percent_of_their_mean_size": 41.9}, "B2GP-PLYP-D3(BJ) against ωB97M-V": {"on_each_member's_sign": {"agree": 5, "disagree": 0}, "on_each_pair's_order": {"agree": 10, "disagree": 0}, "mean_difference": 0.136, "mean_absolute_difference_as_percent_of_the_mean_size": 14.6, "mean_absolute_difference_in_changes_between_members_as_percent_of_their_mean_size": 12.5}, "CCSD(T) against ωB97M-V": {"on_each_member's_sign": {"agree": 5, "disagree": 0}, "on_each_pair's_order": {"agree": 10, "disagree": 0}, "mean_difference": 0.05, "mean_absolute_difference_as_percent_of_the_mean_size": 5.4, "mean_absolute_difference_in_changes_between_members_as_percent_of_their_mean_size": 5.1}}}]}